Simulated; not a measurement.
{"formula": "YIn(AsO4)2", "space_group": "I-4m2", "property": "second-order optical susceptibility", "method": {"name": "r²SCAN perturbation theory to third order, for the electrons at low frequency with the ions held", "program": "The DFT code, with our own scripts for the figures over directions", "known_error": "In our tests on 17 crystals with gaps over 1.5 eV in r²SCAN, a main entry was typically 15% from the one measured with infrared light and at worst 3 times it, in NaNO₂, and small entries were far rougher."}, "notes": ["The response has local fields but no excitons, and keeps r²SCAN's own gap, which is about 3.3 eV on its k-mesh, though a mesh can miss the band edges.", "d is half of χ⁽²⁾, in Voigt's notation with x, y and z along a, b and c. Symmetry, and Kleinman's at low frequency, gives the entries that aren't listed, and all change sign in the inverted crystal.", "A powder's d is Kurtz and Perry's root mean square over orientations, which ignores phase matching. The largest d is a size, without its sign.", "Miller's ratio is the powder's d over the cube of the mean linear susceptibility.", "The remaining notes are on the crystal's structure and ground state.", "The gap in r²SCAN is typically 20 to 30% too narrow, by our tests."], "values": {"powder_d_pm_per_V": 0.19, "largest_d_with_pump_and_harmonic_polarised_alike_pm_per_V": 0.26, "light_polarised_for_that_d": "at θ = 55° from z and φ = 0° from x", "d_pm_per_V": {"d31": -0.23}, "refractive_indices_for_light_polarised": {"across c": 1.837, "along c": 1.964}, "miller_ratio_pm_per_V": 0.012}, "structure": {"cell": {"a": 6.975, "c": 6.228}, "sites": [["Y", "2a", 0, 0, 0], ["In", "2c", 0, 0.5, 0.25], ["As", "2b", 0, 0, 0.5], ["As", "2d", 0, 0.5, 0.75], ["O", "8i", 0.1842, 0, 0.6769], ["O", "8i", 0.3198, 0, 0.0698]], "relaxed_in": "r²SCAN", "starting_structure": "a calculated one, made by putting other elements into a structure from the Materials Project or the Crystallography Open Database and relaxing it with the learned potential PET-OMat"}, "ground_state": {"method": "r²SCAN", "program": "dft", "energy_above_hull_meV_per_atom": 27, "magnetic_order": "none"}, "run_times": {"this_property": ["r²SCAN DFPT Raman tensors and χ⁽²⁾ with their ground state (12 atoms, 3×3×3 k-mesh, 5×5×5 k-mesh for the density and further k-points of its own for the field's response): 41 s on 16 vCPUs (Intel Xeon)."]}}